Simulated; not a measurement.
{"formula": "RuIrF6", "space_group": "P312", "property": "band gap", "method": {"name": "HSE06, without phonons or spin–orbit coupling", "program": "dft", "known_error": "In our one test on a magnet of a 4d or 5d metal HSE06's gap was about 2 eV wider than the measured one, and in 44 magnetic insulators of 3d metals it missed by 0.7 eV on average."}, "notes": ["Whether the gap is direct is judged in the zone of the magnetic cell, which is twice as large as the crystal's primitive cell and folds its bands.", "Spin–orbit coupling, which is left out, may change this gap.", "An atomic sphere holds only a third to three quarters of a 4d or 5d ion's spin.", "The remaining notes are on the crystal's structure and ground state.", "The magnetic orders were compared without spin–orbit coupling, which is strong on Ru, and can change which is lowest.", "r²SCAN can choose the wrong magnetic order, or give one to a crystal that really has none."], "values": {"band_gap_eV": 2.42, "gap_type": "indirect", "least_direct_gap_eV": 2.46, "band_gap_with_spin_orbit_eV": null, "sizes_of_the_largest_moments_within_atomic_spheres_μB": {"Ru": 0.66}}, "structure": {"cell": {"a": 4.882, "c": 4.582}, "sites": [["Ru", "1a", 0, 0, 0], ["Ir", "1d", "1/3", "2/3", 0.5], ["F", "6l", 0.3395, 0.0098, 0.2532]], "relaxed_in": "r²SCAN", "starting_structure": "a calculated one from the Alexandria database"}, "ground_state": {"method": "r²SCAN", "program": "dft", "energy_above_hull_meV_per_atom": 34, "band_gap_eV": 0.72, "band_gap_with_spin_orbit_eV": 0.53, "magnetic_order": "antiferromagnetic"}, "notes_on_the_results": {"notes": ["HSE06 with spin–orbit coupling isn't set up here for magnets. The change that the coupling makes in r²SCAN would leave a gap of 2.23 eV, but what it does to this partly filled shell there needn't hold in HSE06."]}, "run_times": {"this_property": ["HSE06 single point with band energies (16 atoms, 48 k-points, bands at 4 k-points, spin-polarised): 46 s on 16 vCPUs (AMD EPYC)."]}}